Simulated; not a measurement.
{"material": "amorphous SiO₂/largely crystalline HfO₂ with an oxide layer of 75% La and 25% Mg", "family": "dipole layers between amorphous silica and largely crystalline hafnia", "design": {"dopant": "La", "codopant": "Mg", "share": 25}, "added_cations_1e14_per_cm2": {"La": 5.44, "Mg": 1.81}, "method": "Learned potentials made this structure. NEP89 quenched the two films, and PET-MAD relaxed them, and then, with every mass set to 25 u, melted the middle of the stack at 5000 K, held it at 3200 K for 4.5 ps, cooled it to 1400 K in 9 ps and then to 100 K, and relaxed it. r²SCAN in our DFT code at 500 eV (PAW, Γ point, dipole correction) then relaxed it for up to 12 steps, towards 0.12 eV/Å. Atoms tagged 0 stayed where the potentials put them, and those tagged 2 moved as one body. The undoped stacks' and crystalline oxides' values were calculated beforehand in our DFT code, with the same PAW files. A threshold shift is the vacuum step of a blank, which is the same stack with a layer of HfO₂, less this stack's.", "check_against_measurements": {"summary": "This method missed its check against measured shifts twice. At first, against the stack with no layer, only three of La, Al, Y, Mg and Sc had the right sign, where four were asked. The blank was brought in after that, and Ti, Ta, Sr and three lanthanides were tried, the last with Y standing in for them in the melt. Differences between layers were then 0.32 V off (root mean square), where 0.25 was allowed and predicting no change gives 0.44. Against the blank, ten of the 11 shifts were too negative, and two of the three measured as positive weren't reproduced. The most negative shift was about twice the largest reported for it, and for the four new elements with negative measured shifts, differences were no better than predicting none. So the check supports a large change's direction, and not its size. Most measured doses are unknown, and two values are inferred from abstracts. The other elements, and the gap, thickness and energy, are unchecked.", "properties": {"threshold shift": {"bar": "missed, with differences between layers 0.32 V off, where 0.25 was allowed and predicting no change gives 0.44, and two of three measured positive shifts not reproduced", "least_change_taken_as_resolved": "0.75 V"}}}, "limits": "There is no silicon channel, gate metal or fixed charge, and the layer was put at the interface by hand. The potentials have no explicit long-range electrostatics. PET-MAD's energies favour large dipoles more than r²SCAN's do, so it probably exaggerates differences between layers. The slab's free faces can set its gap. The melt's height is fixed by an assumed volume for each oxide, which the added thickness mostly repeats.", "zero_of_the_shifts": "The blank only adds HfO₂ to HfO₂, which should shift nothing, yet its vacuum step lies 0.26 ± 0.05 V from that of the stack with no layer, for an unknown cause. So the zero of these shifts is unsure by about that much, and those from the blank were mostly more negative than the measured ones.", "cells": 126, "threshold_shift_V": {"mean": -0.544, "standard_error": 0.069}, "added_thickness_angstrom": {"mean": 2.555, "standard_error": 0.022}, "slab_gap_r2SCAN_plus_HSE06_opening_eV": {"mean": 5.062, "standard_error": 0.037}, "energy_per_cation_from_crystalline_oxide_eV": {"mean": -0.45, "standard_error": 0.027}, "single_cells_shifts_V": [-0.25, 0.04, -1.11, -0.79, -0.98, 0.0, -1.28, -1.31, -1.74, -0.97, -2.24, -0.04, -0.76, 0.14, -0.21, -0.93, -0.09, -0.54, -0.64, -0.55, -0.49, -1.82, -0.69, -0.74, 0.32, -2.22, -1.22, -0.55, -0.43, 0.22, -1.47, -0.62, -0.49, 1.0, -1.26, -0.15, -0.98, -0.37, -0.41, -0.32, -0.86, -1.18, -0.68, 0.87, -0.48, -0.03, 0.0, 0.08, 0.17, -1.26, -1.51, -0.16, -1.56, 0.3, -0.34, -0.43, -1.11, -1.58, -1.64, -0.25, 0.31, -0.68, -1.09, -1.35, -0.92, 0.38, 0.49, -0.01, -1.27, -1.72, 0.61, 0.69, -0.79, -0.53, -1.04, 0.29, 0.04, -0.03, -1.29, -0.58, -2.07, -2.22, -0.74, 0.77, -1.03, -0.95, -0.48, -2.22, -1.91, -0.54, 0.38, 1.57, 0.07, -0.46, -1.06, -0.8, 0.64, 1.47, -1.48, 0.18, -0.77, -0.18, -0.49, 0.29, -1.55, -0.35, -0.54, -0.34, 0.37, -0.29, 0.26, -0.51, 0.3, 0.12, -1.76, 0.15, -0.97, -0.52, 0.16, -0.14, 0.52, -1.32, -0.84, 0.29, -1.33, -1.14], "report": "Means over 126 cells, each ± its standard error. Of its oxygens, 47% also bind Si and 58% Hf. Its depths have a standard deviation of 1.9 Å.\nMg: effective coordination number 4.2, with Mg–O bonds of 2.01 Å. Of its oxygens, 47% also bind Si and 54% Hf. Its depths have a standard deviation of 2.4 Å.\nAgainst the stack with no layer, Si–O–Si bridges change by −2.6 ± 0.2 a cell, and oxygens on just one Si by +5.3 ± 0.3. Against the blank, whose HfO₂ itself opens about two bridges, they change by −0.5 ± 0.2 and +1.2 ± 0.4.\nThickness added to the stack with no layer: +2.55 ± 0.02 Å. The melt was held 2.64 Å taller, by an assumed 36.4 Å³ for each added cation with its oxygen, so this thickness mostly repeats an input.\nGap of the whole slab: 5.06 ± 0.04 eV, against 5.10 in the blank. It is r²SCAN's mean of 3.95 eV, plus the 1.11 eV that HSE06 adds in 4 of the cells.\nIn r²SCAN the highest filled state lies 94% on O, with 29% in the two unmelted outer layers. In r²SCAN the lowest empty state lies 43% on O, 34% on Hf, 17% on La, with 49% in the two unmelted outer layers. A state's shares are as our DFT code divides it among the atoms, and another division would give other shares.\nEnergy to take in a cation from La₂O₃ (space group 164, relaxed in r²SCAN in VASP) and MgO (space group 225, relaxed in r²SCAN in VASP): −0.45 ± 0.03 eV. It includes what the fast quench leaves in the glass.\nr²SCAN's root mean square force on the melted atoms was 0.19 eV/Å before it relaxed them. The largest force left in a cell has a median of 0.10 eV/Å, and is at most 0.99.", "run_times": ["melt and quench of 2 cells with the learned potential PET-MAD, 64 runs (163 atoms): 2,056 to 5,463 s each on 4 vCPUs (AMD EPYC, Intel Xeon).", "r²SCAN relaxation in our DFT code, 126 runs (163 atoms): 130 to 1,142 s each on 16 vCPUs (AMD EPYC, Intel Xeon).", "HSE06 single point in our DFT code, 4 runs (163 atoms): 418 to 1,018 s each on 16 vCPUs (AMD EPYC, Intel Xeon)."]}